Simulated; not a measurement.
{"formula": "Na2Er2O(BO3)2", "space_group": "P2_1/c", "property": "lattice thermal conductivity", "of": {"temperature_K": 300}, "method": {"name": "the phonons' Boltzmann equation with three-phonon, four-phonon and isotope scattering, and wave-like tunnelling between branches, on forces from r²SCAN", "program": "Our DFT code, phono3py 4.13 and FourPhonon 1.3, with our own scripts for the force constants", "known_error": "In our test of r²SCAN near 300 K on 44 crystals that are bonded in three dimensions, it lay typically 13% above single crystals' measured values and 50% above polycrystals', and one in ten was off by a factor of 2."}, "notes": ["The crystal is taken as perfectly ordered, and any mixing of its elements on one kind of site, as in a solid solution, would usually lower the conductivity, and greatly if their masses differ widely.", "The conductivity is a mean over directions, for the perfect lattice as it is at 0 K, whether or not that survives to this temperature.", "The force constants were fitted to the forces in 70 randomly displaced supercells, with Born charges found by perturbation theory in our DFT code with r²SCAN.", "The strongest bonds set the cubic forces' share, which says little of a loosely held atom.", "The carriers' medians are weighted by the heat that each mode carries, and that of the free path needn't be the product of the other two. These medians follow whichever modes still carry the heat, so more scattering can raise them.", "Branches are counted from the lowest at each wavevector.", "The phonons' mesh has 63 wavevectors, and a listed mode's share of the heat is that of all its equivalent wavevectors together. The modes nearest Γ also stand for the longer waves that the mesh misses, so their shares, and those of the lowest frequencies, depend on the mesh.", "Tunnelling between branches is in the conductivity, and is left out of the shares of the heat and of the medians.", "The 4f levels of Er, which scatter phonons and hold heat in a real crystal, are left out.", "An element's sites are numbered in the order in which the structure lists them.", "Wavevectors q are in the reciprocal axes of the conventional cell.", "Our tests of these vibrations against measurement had no crystal with a partly filled 4f shell in the core.", "The remaining notes are on the crystal's structure and ground state.", "Er is calculated as trivalent, with its 4f electrons held in the core, so their moment and levels are left out. Its PAW file is pslibrary's, regenerated with an added f projector that was set by agreement with VASP.", "The gap in r²SCAN is usually too narrow, but the 4f levels that are left out, above all Pr's and Tb's, can really lie inside a wide gap, and make the real one narrower still."], "structure": {"cell": {"a": 10.5, "b": 6.155, "c": 10.132, "beta": 117.72}, "sites": [["Na", "4e", 0.0241, 0.058, 0.2611], ["Na", "4e", 0.111, 0.7333, 0.0495], ["Er", "4e", 0.3179, 0.0813, 0.9143], ["Er", "4e", 0.4848, 0.5391, 0.1831], ["B", "4e", 0.1857, 0.2481, 0.5818], ["B", "4e", 0.2933, 0.6528, 0.8522], ["O", "4e", 0.1029, 0.1639, 0.9443], ["O", "4e", 0.1332, 0.1461, 0.666], ["O", "4e", 0.1843, 0.7474, 0.8665], ["O", "4e", 0.335, 0.2354, 0.1339], ["O", "4e", 0.3525, 0.0447, 0.4146], ["O", "4e", 0.3517, 0.7414, 0.2713], ["O", "4e", 0.474, 0.6254, 0.5966]], "relaxed_in": "r²SCAN", "starting_structure": "a calculated one from the Materials Project"}, "values": {"conductivity_W_per_m_K": 1.5, "conductivity_by_axis_W_per_m_K": {"a": 1.2, "b": 1.8, "c": 1.7}, "principal_conductivities_W_per_m_K": [1.1, 1.7, 1.8], "isotopically_pure_conductivity_W_per_m_K": 1.5, "conductivity_in_100_nm_grains_W_per_m_K": 1.3, "conductivity_by_axis_within_one_100_nm_grain_W_per_m_K": {"a": 1.0, "b": 1.6, "c": 1.5}, "frequency_below_which_heat_is_carried_in_100_nm_grains_cm-1": {"50%": 53, "90%": 201}, "percent_of_heat_by_the_lowest_three_branches_in_100_nm_grains": 71, "lattice_thermal_diffusivity_mm2_per_s": 0.58, "isochoric_heat_capacity_MJ_per_m3_K": 2.62, "heat_carriers": {"median_free_path_nm": 17, "median_speed_km_per_s": 2.6, "median_lifetime_ps": 5.9, "percent_of_heat_capacity_that_carries_half_the_heat": 0.52}, "frequency_below_which_heat_is_carried_cm-1": {"50%": 45, "90%": 175}, "percent_of_heat_by_frequency_cm-1": {"0 to 50": 54, "50 to 100": 30, "100 to 150": 5, "150 to 200": 3, "200 to 250": 2, "250 to 300": 2, "over 300": 4}, "percent_of_heat_by_branch": {"1": 25, "2": 32, "3": 18, "4": 4, "5": 2, "6": 1, "7 to 156": 17}, "modes_that_carry_the_most_heat": [{"branch": 3, "at": "q = (0, 1/7, 0)", "equivalent_wavevectors": 2, "frequency_cm-1": 44, "speed_km_per_s": 5.4, "lifetime_ps": 8.6, "percent_of_heat": 6.6}, {"branch": 2, "at": "q = (0, 1/7, 1/3)", "equivalent_wavevectors": 4, "frequency_cm-1": 45, "speed_km_per_s": 2.9, "lifetime_ps": 8.5, "percent_of_heat": 5.2}, {"branch": 2, "at": "q = (1/3, 1/7, 0)", "equivalent_wavevectors": 4, "frequency_cm-1": 41, "speed_km_per_s": 2.7, "lifetime_ps": 8.8, "percent_of_heat": 4.6}, {"branch": 2, "at": "q = (1/3, 1/7, −1/3)", "equivalent_wavevectors": 4, "frequency_cm-1": 45, "speed_km_per_s": 2.8, "lifetime_ps": 7.0, "percent_of_heat": 4.4}, {"branch": 3, "at": "q = (1/3, 0, 0)", "equivalent_wavevectors": 2, "frequency_cm-1": 58, "speed_km_per_s": 3.6, "lifetime_ps": 6.6, "percent_of_heat": 3.9}, {"branch": 2, "at": "q = (0, 0, 1/3)", "equivalent_wavevectors": 2, "frequency_cm-1": 37, "speed_km_per_s": 2.8, "lifetime_ps": 9.6, "percent_of_heat": 3.6}, {"branch": 1, "at": "q = (1/3, 1/7, −1/3)", "equivalent_wavevectors": 4, "frequency_cm-1": 41, "speed_km_per_s": 2.5, "lifetime_ps": 7.2, "percent_of_heat": 3.6}, {"branch": 2, "at": "q = (0, 1/7, 0)", "equivalent_wavevectors": 2, "frequency_cm-1": 23, "speed_km_per_s": 3.0, "lifetime_ps": 15, "percent_of_heat": 3.5}], "heat_capacity_weighted_anharmonic_linewidth_percent_of_frequency": 3.7, "cubic_forces_at_classical_thermal_displacements_percent_of_harmonic": 14, "four_phonon_percent_of_heat_carrying_phonons_scattering": 15, "tunnelling_percent_of_conductivity": 32}, "ground_state": {"method": "r²SCAN", "program": "our DFT code", "energy_above_hull_meV_per_atom": 0, "magnetic_order_without_4f_moments": "none"}, "notes_on_the_results": {"notes": ["The direction of the lowest principal value lies 2° from the normal to b and c.", "The conductivity would be 15% higher without four-phonon scattering, and unchanged in the relaxation-time approximation.", "Our own correction for the longest sound waves, which phono3py's mesh samples poorly, gives 15% of the conductivity.", "The grains' walls are taken to scatter every phonon. The conductivity in grains includes 0.48 W/(m K) of tunnelling, which was calculated again with the walls' scattering added to the modes' widths. The values by axis within one grain include tunnelling.", "Tunnelling isn't calculated again for the mean values without four-phonon scattering and with one isotope of each element, but is held at 0.48 W/(m K).", "By the fitted force constants, the lowest optical mode at Γ is 74 cm⁻¹, with 78% of its kinetic energy on Er (43% on Er1 and 35% on Er2) and 14% on O; and the lowest mode of the waves that double the cell, at q = (1/2, 0, 0), is 39 cm⁻¹, moving the atoms mostly along c, with 78% of its kinetic energy on Er (40% on Er2 and 38% on Er1) and 16% on O. Under 40 cm⁻¹ the fit can be off by tens of cm⁻¹, and can hide a weak instability. A mode can be low because its atoms are heavy, so these shares needn't show which atom is held most loosely.", "A separate calculation of its harmonic spectrum, by frozen waves, found no imaginary mode at its own wavevectors."]}, "run_times": {"this_property": ["Drawing of randomly displaced supercells: 8 s on 4 vCPUs (AMD EPYC).", "Our DFT code, r²SCAN single point, 74 runs: from 9 s (156 atoms, 1 k-point) to 1.7 min (260 atoms, 4 k-points) on 16 vCPUs (AMD EPYC), summing to 37 min.", "Our DFT code, r²SCAN DFPT permittivity and Born charges with their ground state (52 atoms, 24 k-points): 7.1 min on 16 vCPUs (AMD EPYC).", "phono3py and FourPhonon, phonon Boltzmann transport with three-phonon scattering and randomly sampled four-phonon processes, after a fit of force constants to given forces (52 atoms, 63 three-phonon q-points): 33 min on 16 vCPUs (AMD EPYC).", "Together these used 21 vCPU-hours."]}}